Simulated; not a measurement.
{"formula": "CrNiAs2", "space_group": "Pnnm", "property": "electric field gradients and quadrupole couplings", "method": {"name": "r²SCAN", "program": "our DFT code", "known_error": "In our tests on 74 crystals, none a known magnet or with a U, 83 quadrupole couplings lay typically 10% from the measured ones, but small ones can be far off, and in four salts with nearly degenerate d orbitals Fe's Mössbauer splittings were mostly 1.6 to 3 times too large."}, "notes": ["The gradients are for atoms at rest. Vzz is the tensor's principal value of largest size. A coupling is the size of eQVzz/h, for the isotope's tabulated quadrupole moment Q (Stone, IAEA, INDC(NDS)-0833, 2021).", "The gradient at Ni is less sure than the known error says. In our repeats of gradients over 0.3 × 10²¹ V/m² that passed our other checks, our DFT code's and VASP's sizes differed by over a quarter at 17 of 48 sites of Ni and 12 of 44 of Ir, against 4% of all others.", "The remaining notes are on the crystal's structure and ground state.", "The crystal's relaxation began in space group Pmn2_1 with 8 atoms in the primitive cell, and ended within 0.03 Å of the higher symmetry of space group Pnnm.", "r²SCAN puts the magnetic metals Cr, Fe and Co too low in energy beside many of their compounds, so one that has been made can seem unstable, most of all where that element is among its competing phases.", "r²SCAN can give a metal moments that are too large, or that the real one lacks, and can choose the wrong order."], "caution": "Some of these results are doubtful; see the notes after them.", "structure": {"cell": {"a": 5.305, "b": 6.39, "c": 3.655}, "sites": [["Cr", "2a", 0, 0, 0], ["Ni", "2d", 0, 0.5, 0.5], ["As", "4g", 0.2281, 0.3402, 0]], "relaxed_in": "r²SCAN", "starting_structure": "a calculated one from the Open Quantum Materials Database"}, "values": {"sites": {"Cr": {"Vzz_1e21_V_per_m2": 2.0, "asymmetry": 0.53, "isotope": "53Cr", "quadrupole_coupling_size_MHz": 7.25, "highest_NQR_line_MHz": 3.79}, "Ni": {"Vzz_1e21_V_per_m2": 1.89, "asymmetry": 0.35, "isotope": "61Ni", "quadrupole_coupling_size_MHz": 7.41, "highest_NQR_line_MHz": 3.78}, "As": {"Vzz_1e21_V_per_m2": 16.9, "asymmetry": 0.49, "isotope": "75As", "quadrupole_coupling_size_MHz": 127, "highest_NQR_line_MHz": 66.0}}}, "ground_state": {"method": "r²SCAN", "program": "our DFT code", "energy_above_hull_meV_per_atom": 57, "magnetic_order": "antiferromagnetic"}, "notes_on_the_results": {"notes": ["By Löwdin's projections, As's p orbital along the axis of Vzz holds 1.12 electrons, and the two across it 1.30 each on average. These counts move charge from anions to cations, so they compare only between sites with like neighbours, and to about 0.03 electron. In our tests an imbalance of under 0.2 electron followed the gradient poorly.", "At Cr and Ni, a coarser mesh of k-points may change the gradient by up to a quarter, or by 0.04 × 10²¹ V/m² where it is small.", "The gradients are those of the magnetic state, whose order, uneven filling of the orbitals or slight distortion can give a site a gradient or an asymmetry that the structure's symmetry forbids. Where it makes a site's atoms differ, the largest is given. Vzz runs from +11.9 to +16.9 at As, from −1.84 to +2.00 at Cr and from −1.44 to +1.89 at Ni. An NQR line leaves out the hyperfine field of that order, which would split it.", "The remaining notes are on the crystal's structure and ground state.", "In its magnetic order, a distortion shifts atoms by up to 0.09 Å, which is averaged out in the structure that is given."]}, "run_times": {"this_property": ["Our DFT code, r²SCAN single point with electric field gradients, 2 runs (32 atoms, spin-polarised): 3.4 min (120 k-points) and 7.8 min (210 k-points) on 16 vCPUs (AMD EPYC).", "Our DFT code, r²SCAN single point (32 atoms, 192 k-points, spin-polarised): 8.3 min on 16 vCPUs (AMD EPYC).", "Together these used 5.2 vCPU-hours."]}}